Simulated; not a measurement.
{"formula": "Zr2NiN", "space_group": "Cmcm", "property": "plasma frequency and Fermi velocity", "method": {"name": "r²SCAN", "program": "Our DFT code and BoltzTraP2 26.3.1", "known_error": "In our tests on 28 metals, its plasma frequencies missed the measured ones by 13% in the median and were mostly too high, most of all in the magnets Fe and FeSn, at 1.7 and 2.6 times the measured."}, "notes": ["BoltzTraP2 interpolated the bands from 2115 irreducible k-points. The sums over the Fermi surface are at 300 K, without spin–orbit coupling. The plasma frequency is Drude's, unscreened. All electrons are taken to have one mean free path λ, which isn't calculated. Correlations that make electrons heavier are left out."], "values": {"plasma_frequency_eV": 4.47, "rms_fermi_velocity_1e5_m_per_s": 4.87, "resistivity_times_mean_free_path_1e-16_ohm_m2": 12.9, "lowest_plasma_frequency_eV": 2.06, "highest_plasma_frequency_eV": 5.52, "resistivity_times_mean_free_path_along_best_axis_1e-16_ohm_m2": 8.74, "resistivity_times_mean_free_path_along_worst_axis_1e-16_ohm_m2": 49.6}, "structure": {"cell": {"a": 3.349, "b": 20.087, "c": 3.42}, "sites": [["Zr", "4c", 0, 0.0832, 0.25], ["Zr", "4c", 0, 0.3037, 0.25], ["Ni", "4c", 0, 0.458, 0.25], ["N", "4c", 0, 0.1936, 0.25]], "relaxed_in": "r²SCAN", "starting_structure": "a calculated one from the Alexandria database"}, "ground_state": {"method": "r²SCAN", "program": "our DFT code", "energy_above_hull_meV_per_atom": 56, "magnetic_order": "none"}, "repeats": [{"of": "a sum over the Fermi surface", "report": ["Fermi surface at 300 K, on the structure that our DFT code relaxed, by BoltzTraP2 on VASP's bands in r²SCAN without spin–orbit coupling.", "The plasma frequency is 5.52 eV along a, 5.03 along c and 2.06 along b, with a root mean square of 4.47. The root-mean-square velocity is 4.87 × 10⁵ m/s. On its own k-mesh and at 300 K, this sum has 0.46 states per eV and atom at the Fermi level.", "With one mean free path for all electrons, the resistivity times that path is 8.74 × 10⁻¹⁶ Ω m² along a, 10.2 along c and 49.7 along b, with a harmonic mean of 12.9.", "Each run chooses its own uniform k-mesh, which here has 14,500 points, so part of any difference from another run may be the mesh's."], "run_times": {"this_calculation": ["BoltzTraP2, band interpolation and Boltzmann transport, 4 runs (8 atoms, 6 bands): from 4 s (318 irreducible k-points) to 28 s (2,115 irreducible k-points) on 4 vCPUs (AMD EPYC), summing to 43 s."]}}], "notes_on_the_results": {"notes": ["The plasma frequency is 5.52 eV along a, 5.02 along c and 2.06 along b, with a root mean square of 4.47. On their own k-mesh, these sums have 0.46 states per eV and atom at the Fermi level.", "The resistivity times λ is 8.74 × 10⁻¹⁶ Ω m² along a, 10.3 along c and 49.6 along b, with a harmonic mean of 12.9."]}, "run_times": {"this_property": ["Our DFT code, r²SCAN single point with band energies (8 atoms, 480 k-points, bands at 128 k-points): 24 s on 4 vCPUs (Intel Xeon).", "Our DFT code, r²SCAN single point with band energies, 7 runs (8 atoms, 480 k-points): from 7 s (bands at 320 k-points) to 28 s (bands at 1,058 k-points) on 16 vCPUs, summing to 1.9 min.", "BoltzTraP2, band interpolation and Boltzmann transport, 4 runs (8 atoms, 6 bands): from 4 s (318 irreducible k-points) to 30 s (2,115 irreducible k-points) on 4 vCPUs (AMD EPYC), summing to 44 s.", "Together these used 35 vCPU-minutes."]}}